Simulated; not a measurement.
{"material": "amorphous Ta₂O₅ on 4H-SiC", "family": "amorphous insulators on GaN and silicon carbide", "design": {"channel": "4H-SiC", "host": "Ta", "guest": "Ta", "share": 0.1, "nitrogen": 0}, "what": "one periodic stack of amorphous Ta₂O₅ and 4H-SiC(0001), with two interfaces", "formula": "Ta26C120H24O77Si120", "method": "Quenched from the melt with the learned potential PET-MAD, and partly relaxed in r²SCAN with the channel's inner planes held. The barriers use this stack's line-up, HSE06 edges for the channel, and dielectric-dependent PBE0 edges for the vibrating glass. The channel is two mirrored halves, whose backs are capped with hydrogen and face each other across a gap.", "check_against_measurements": {"summary": "Barriers for holes were compared with 18 photoemission values from three groups, mostly of simple oxides on GaN. A change of insulator within one group's values was 0.63 eV off, against 1.03 eV for predicting no change, but among the metal oxides alone it was hardly better than predicting no change. Barriers for electrons failed the same check (1.6 eV off, no better than no change), and oxynitrides, the interface's own dipole and the other properties are unchecked.", "properties": {"barrier for holes": {"bar": "missed, with an error in a change of 0.63 eV, where 0.5 was allowed and predicting no change gives 1.03", "least_change_taken_as_resolved": "0.65 eV"}}, "failed": {"barrier for electrons": "an error in a change of 1.63 eV, against a bar of 0.50 and 1.60 for predicting no change"}}, "caveats": ["The hybrid's gaps of these glasses can miss those of real films by about 2 eV either way. Silica's is 9.9 eV against a measured 8.9 (Afanas'ev and Stesmans, 2000), and MgO's barriers on GaN are 2.3 eV for holes and 0.1 for electrons, against a measured 1.2 and 2.8 (Supardan and colleagues, 2019)."], "caution": "Some of these results are doubtful; see the notes after them.", "quench_ps": 13.8, "barriers_ev": {"electrons": 0.626, "holes": 1.916}, "r2scan_gap_at_one_k_point_ev": 2.42, "largest_force_left_ev_angstrom": 0.073, "structure_from_learned_potential": {"lattice_angstrom": [[9.228, 5.328, 0.0], [-9.228, 5.328, 0.0], [0.0, 0.0, 44.342]], "sites_fractional": [["Si", 0.9966, 0.4985, 0.6159], ["Si", 0.1654, 0.8399, 0.6205], ["Si", 0.9921, 0.9955, 0.6203], ["Si", 0.1611, 0.3349, 0.6181], ["Si", 0.3265, 0.6646, 0.6181], ["Si", 0.3273, 0.1675, 0.6186], ["Si", 0.4973, 0.5088, 0.6206], ["Si", 0.6659, 0.8341, 0.6184], ["Si", 0.4985, 0.0027, 0.6165], ["Si", 0.6653, 0.3371, 0.6173], ["Si", 0.8338, 0.6677, 0.616], ["Si", 0.8259, 0.1681, 0.6193], ["C", 0.1635, 0.6707, 0.6048], ["C", 0.3304, 0.002, 0.6041], ["C", 0.1593, 0.1654, 0.6052], ["C", 0.3295, 0.5002, 0.6039], ["C", 0.497, 0.8319, 0.6046], ["C", 0.4963, 0.3377, 0.606], ["C", 0.666, 0.6683, 0.6038], ["C", 0.8303, 0.0026, 0.6052], ["C", 0.6643, 0.17, 0.6029], ["C", 0.8315, 0.5009, 0.6027], ["C", 0.9998, 0.8359, 0.604], ["C", 0.9944, 0.331, 0.6035], ["Si", 0.1664, 0.6681, 0.5616], ["Si", 0.3323, 0.0001, 0.5615], ["Si", 0.1648, 0.166, 0.562], ["Si", 0.3329, 0.4999, 0.5615], ["Si", 0.4995, 0.8327, 0.5615], ["Si", 0.499, 0.3343, 0.5621], ["Si", 0.6662, 0.6668, 0.5613], ["Si", 0.8332, 0.0007, 0.5619], ["Si", 0.6667, 0.1674, 0.5609], ["Si", 0.833, 0.5, 0.5606], ["Si", 0.0006, 0.8343, 0.5615], ["Si", 0.9987, 0.3322, 0.5611], ["C", 0.1667, 0.5, 0.5472], ["C", 0.3333, 0.8333, 0.5472], ["C", 0.1667, 1.0, 0.5472], ["C", 0.3333, 0.3333, 0.5472], ["C", 0.5, 0.6667, 0.5472], ["C", 0.5, 0.1667, 0.5472], ["C", 0.6667, 0.5, 0.5472], ["C", 0.8333, 0.8333, 0.5472], ["C", 0.6667, 1.0, 0.5472], ["C", 0.8333, 0.3333, 0.5472], ["C", 0.0, 0.6667, 0.5472], ["C", 0.0, 0.1667, 0.5472], ["Si", 0.1667, 0.5, 0.5045], ["Si", 0.3333, 0.8333, 0.5045], ["Si", 0.1667, 1.0, 0.5045], ["Si", 0.3333, 0.3333, 0.5045], ["Si", 0.5, 0.6667, 0.5045], ["Si", 0.5, 0.1667, 0.5045], ["Si", 0.6667, 0.5, 0.5045], ["Si", 0.8333, 0.8333, 0.5045], ["Si", 0.6667, 1.0, 0.5045], ["Si", 0.8333, 0.3333, 0.5045], ["Si", 0.0, 0.6667, 0.5045], ["Si", 0.0, 0.1667, 0.5045], ["C", 0.1667, 0.6667, 0.4902], ["C", 0.3333, 0.0, 0.4902], ["C", 0.1667, 0.1667, 0.4902], ["C", 0.3333, 0.5, 0.4902], ["C", 0.5, 0.8333, 0.4902], ["C", 0.5, 0.3333, 0.4902], ["C", 0.6667, 0.6667, 0.4902], ["C", 0.8333, 0.0, 0.4902], ["C", 0.6667, 0.1667, 0.4902], ["C", 0.8333, 0.5, 0.4902], ["C", 0.0, 0.8333, 0.4902], ["C", 0.0, 0.3333, 0.4902], ["Si", 0.1667, 0.6667, 0.4477], ["Si", 0.3333, 0.0, 0.4477], ["Si", 0.1667, 0.1667, 0.4477], ["Si", 0.3333, 0.5, 0.4477], ["Si", 0.5, 0.8333, 0.4477], ["Si", 0.5, 0.3333, 0.4477], ["Si", 0.6667, 0.6667, 0.4477], ["Si", 0.8333, 0.0, 0.4477], ["Si", 0.6667, 0.1667, 0.4477], ["Si", 0.8333, 0.5, 0.4477], ["Si", 0.0, 0.8333, 0.4477], ["Si", 0.0, 0.3333, 0.4477], ["C", 1.0, 0.5, 0.4336], ["C", 0.1667, 0.8333, 0.4336], ["C", 0.0, 0.0, 0.4336], ["C", 0.1667, 0.3333, 0.4336], ["C", 0.3333, 0.6667, 0.4336], ["C", 0.3333, 0.1667, 0.4336], ["C", 0.5, 0.5, 0.4336], ["C", 0.6667, 0.8333, 0.4336], ["C", 0.5, 1.0, 0.4336], ["C", 0.6667, 0.3333, 0.4336], ["C", 0.8333, 0.6667, 0.4336], ["C", 0.8333, 0.1667, 0.4336], ["Si", 1.0, 0.5, 0.3909], ["Si", 0.1667, 0.8333, 0.3909], ["Si", 0.0, 0.0, 0.3909], ["Si", 0.1667, 0.3333, 0.3909], ["Si", 0.3333, 0.6667, 0.3909], ["Si", 0.3333, 0.1667, 0.3909], ["Si", 0.5, 0.5, 0.3909], ["Si", 0.6667, 0.8333, 0.3909], ["Si", 0.5, 1.0, 0.3909], ["Si", 0.6667, 0.3333, 0.3909], ["Si", 0.8333, 0.6667, 0.3909], ["Si", 0.8333, 0.1667, 0.3909], ["C", 0.1667, 0.6667, 0.3767], ["C", 0.3333, 0.0, 0.3767], ["C", 0.1667, 0.1667, 0.3767], ["C", 0.3333, 0.5, 0.3767], ["C", 0.5, 0.8333, 0.3767], ["C", 0.5, 0.3333, 0.3767], ["C", 0.6667, 0.6667, 0.3767], ["C", 0.8333, 0.0, 0.3767], ["C", 0.6667, 0.1667, 0.3767], ["C", 0.8333, 0.5, 0.3767], ["C", 0.0, 0.8333, 0.3767], ["C", 0.0, 0.3333, 0.3767], ["H", 0.1667, 0.6667, 0.3525], ["H", 0.3333, 0.0, 0.3525], ["H", 0.1667, 0.1667, 0.3525], ["H", 0.3333, 0.5, 0.3525], ["H", 0.5, 0.8333, 0.3525], ["H", 0.5, 0.3333, 0.3525], ["H", 0.6667, 0.6667, 0.3525], ["H", 0.8333, 0.0, 0.3525], ["H", 0.6667, 0.1667, 0.3525], ["H", 0.8333, 0.5, 0.3525], ["H", 0.0, 0.8333, 0.3525], ["H", 0.0, 0.3333, 0.3525], ["Si", 0.999, 0.5008, 0.0015], ["Si", 0.1698, 0.83, 0.001], ["Si", 0.9968, 0.0029, 0.9985], ["Si", 0.1701, 0.3372, 0.9998], ["Si", 0.3317, 0.6673, 0.9997], ["Si", 0.3296, 0.1632, 0.9975], ["Si", 0.5005, 0.5027, 0.0001], ["Si", 0.6673, 0.8316, 0.0006], ["Si", 0.5034, 0.0039, 0.0009], ["Si", 0.6698, 0.3341, 0.001], ["Si", 0.8324, 0.6649, 0.001], ["Si", 0.8346, 0.1647, 0.9986], ["C", 0.1667, 0.6642, 0.0156], ["C", 0.3342, 0.0012, 0.0139], ["C", 0.1661, 0.1669, 0.0129], ["C", 0.3351, 0.5027, 0.0144], ["C", 0.4999, 0.8338, 0.0135], ["C", 0.4985, 0.332, 0.0123], ["C", 0.6669, 0.6658, 0.015], ["C", 0.8322, 0.9999, 0.0143], ["C", 0.6711, 0.1685, 0.0146], ["C", 0.8329, 0.5005, 0.0155], ["C", 0.0013, 0.8354, 0.0125], ["C", 0.9999, 0.332, 0.0133], ["Si", 0.1669, 0.6661, 0.0574], ["Si", 0.3335, 0.0007, 0.0566], ["Si", 0.1666, 0.1665, 0.0561], ["Si", 0.3336, 0.5006, 0.0568], ["Si", 0.4998, 0.8333, 0.0565], ["Si", 0.4992, 0.3327, 0.0561], ["Si", 0.6665, 0.6663, 0.0571], ["Si", 0.8332, 0.0004, 0.0567], ["Si", 0.668, 0.1671, 0.0569], ["Si", 0.8331, 0.5001, 0.0574], ["Si", 0.0002, 0.8341, 0.0562], ["Si", 0.9998, 0.3326, 0.0564], ["C", 0.1667, 0.5, 0.0709], ["C", 0.3333, 0.8333, 0.0709], ["C", 0.1667, 1.0, 0.0709], ["C", 0.3333, 0.3333, 0.0709], ["C", 0.5, 0.6667, 0.0709], ["C", 0.5, 0.1667, 0.0709], ["C", 0.6667, 0.5, 0.0709], ["C", 0.8333, 0.8333, 0.0709], ["C", 0.6667, 1.0, 0.0709], ["C", 0.8333, 0.3333, 0.0709], ["C", 0.0, 0.6667, 0.0709], ["C", 0.0, 0.1667, 0.0709], ["Si", 0.1667, 0.5, 0.1136], ["Si", 0.3333, 0.8333, 0.1136], ["Si", 0.1667, 1.0, 0.1136], ["Si", 0.3333, 0.3333, 0.1136], ["Si", 0.5, 0.6667, 0.1136], ["Si", 0.5, 0.1667, 0.1136], ["Si", 0.6667, 0.5, 0.1136], ["Si", 0.8333, 0.8333, 0.1136], ["Si", 0.6667, 1.0, 0.1136], ["Si", 0.8333, 0.3333, 0.1136], ["Si", 0.0, 0.6667, 0.1136], ["Si", 0.0, 0.1667, 0.1136], ["C", 0.1667, 0.6667, 0.1278], ["C", 0.3333, 0.0, 0.1278], ["C", 0.1667, 0.1667, 0.1278], ["C", 0.3333, 0.5, 0.1278], ["C", 0.5, 0.8333, 0.1278], ["C", 0.5, 0.3333, 0.1278], ["C", 0.6667, 0.6667, 0.1278], ["C", 0.8333, 0.0, 0.1278], ["C", 0.6667, 0.1667, 0.1278], ["C", 0.8333, 0.5, 0.1278], ["C", 0.0, 0.8333, 0.1278], ["C", 0.0, 0.3333, 0.1278], ["Si", 0.1667, 0.6667, 0.1704], ["Si", 0.3333, 0.0, 0.1704], ["Si", 0.1667, 0.1667, 0.1704], ["Si", 0.3333, 0.5, 0.1704], ["Si", 0.5, 0.8333, 0.1704], ["Si", 0.5, 0.3333, 0.1704], ["Si", 0.6667, 0.6667, 0.1704], ["Si", 0.8333, 0.0, 0.1704], ["Si", 0.6667, 0.1667, 0.1704], ["Si", 0.8333, 0.5, 0.1704], ["Si", 0.0, 0.8333, 0.1704], ["Si", 0.0, 0.3333, 0.1704], ["C", 1.0, 0.5, 0.1844], ["C", 0.1667, 0.8333, 0.1844], ["C", 0.0, 0.0, 0.1844], ["C", 0.1667, 0.3333, 0.1844], ["C", 0.3333, 0.6667, 0.1844], ["C", 0.3333, 0.1667, 0.1844], ["C", 0.5, 0.5, 0.1844], ["C", 0.6667, 0.8333, 0.1844], ["C", 0.5, 1.0, 0.1844], ["C", 0.6667, 0.3333, 0.1844], ["C", 0.8333, 0.6667, 0.1844], ["C", 0.8333, 0.1667, 0.1844], ["Si", 1.0, 0.5, 0.2271], ["Si", 0.1667, 0.8333, 0.2271], ["Si", 0.0, 0.0, 0.2271], ["Si", 0.1667, 0.3333, 0.2271], ["Si", 0.3333, 0.6667, 0.2271], ["Si", 0.3333, 0.1667, 0.2271], ["Si", 0.5, 0.5, 0.2271], ["Si", 0.6667, 0.8333, 0.2271], ["Si", 0.5, 1.0, 0.2271], ["Si", 0.6667, 0.3333, 0.2271], ["Si", 0.8333, 0.6667, 0.2271], ["Si", 0.8333, 0.1667, 0.2271], ["C", 0.1667, 0.6667, 0.2414], ["C", 0.3333, 0.0, 0.2414], ["C", 0.1667, 0.1667, 0.2414], ["C", 0.3333, 0.5, 0.2414], ["C", 0.5, 0.8333, 0.2414], ["C", 0.5, 0.3333, 0.2414], ["C", 0.6667, 0.6667, 0.2414], ["C", 0.8333, 0.0, 0.2414], ["C", 0.6667, 0.1667, 0.2414], ["C", 0.8333, 0.5, 0.2414], ["C", 0.0, 0.8333, 0.2414], ["C", 0.0, 0.3333, 0.2414], ["H", 0.1667, 0.6667, 0.2655], ["H", 0.3333, 0.0, 0.2655], ["H", 0.1667, 0.1667, 0.2655], ["H", 0.3333, 0.5, 0.2655], ["H", 0.5, 0.8333, 0.2655], ["H", 0.5, 0.3333, 0.2655], ["H", 0.6667, 0.6667, 0.2655], ["H", 0.8333, 0.0, 0.2655], ["H", 0.6667, 0.1667, 0.2655], ["H", 0.8333, 0.5, 0.2655], ["H", 0.0, 0.8333, 0.2655], ["H", 0.0, 0.3333, 0.2655], ["O", 0.6576, 0.407, 0.7761], ["O", 0.417, 0.8422, 0.7643], ["Ta", 0.134, 0.6206, 0.8402], ["O", 0.323, 0.3295, 0.9127], ["O", 0.0835, 0.0835, 0.9097], ["O", 0.4504, 0.6318, 0.7944], ["Ta", 0.305, 0.4427, 0.8121], ["O", 0.1859, 0.8111, 0.9655], ["O", 0.1348, 0.871, 0.7941], ["O", 0.9312, 0.1471, 0.8838], ["Ta", 0.8583, 0.5056, 0.6845], ["O", 0.8023, 0.1688, 0.6566], ["O", 0.3997, 0.9893, 0.8603], ["O", 0.8298, 0.1546, 0.9606], ["Ta", 0.2956, 0.1181, 0.9164], ["Ta", 0.4302, 0.9592, 0.7312], ["O", 0.8417, 0.6618, 0.6534], ["O", 0.7216, 0.5513, 0.9142], ["O", 0.1756, 0.3664, 0.7801], ["O", 0.7512, 0.3353, 0.7054], ["O", 0.1195, 0.772, 0.8578], ["Ta", 0.8623, 0.4655, 0.7786], ["O", 0.6874, 0.3346, 0.9639], ["Ta", 0.2213, 0.023, 0.6879], ["O", 0.9857, 0.8878, 0.7119], ["O", 0.904, 0.3698, 0.754], ["Ta", 0.653, 0.1674, 0.9352], ["O", 0.6875, 0.1513, 0.8638], ["O", 0.3081, 0.8107, 0.8189], ["O", 0.9452, 0.6541, 0.7577], ["Ta", 0.3211, 0.4807, 0.932], ["O", 0.1878, 0.3573, 0.9634], ["O", 0.1698, 0.8634, 0.6578], ["O", 0.675, 0.8185, 0.9642], ["O", 0.4866, 0.1212, 0.7579], ["O", 0.7978, 0.6177, 0.7052], ["O", 0.9265, 0.1292, 0.8239], ["O", 0.3501, 0.3007, 0.7535], ["O", 0.671, 0.8275, 0.6556], ["O", 0.4992, 0.5441, 0.6565], ["Ta", 0.6454, 0.158, 0.6811], ["O", 0.9871, 0.5088, 0.9653], ["O", 0.0355, 0.5705, 0.8051], ["O", 0.8117, 0.3372, 0.9157], ["O", 0.331, 0.5363, 0.7051], ["O", 0.5013, 0.1627, 0.9133], ["Ta", 0.2307, 0.7389, 0.9296], ["O", 0.5543, 0.8509, 0.846], ["O", 0.0407, 0.5626, 0.7032], ["O", 0.8607, 0.841, 0.7743], ["O", 0.9718, 0.9632, 0.6572], ["O", 0.0946, 0.0704, 0.7697], ["O", 0.3689, 0.1172, 0.8107], ["Ta", 0.8758, 0.0179, 0.785], ["Ta", 0.8646, 0.251, 0.845], ["O", 0.5034, 0.6325, 0.9133], ["O", 0.9923, 0.4883, 0.6528], ["O", 0.8166, 0.6471, 0.964], ["Ta", 0.5357, 0.9576, 0.8764], ["O", 0.2847, 0.5746, 0.8399], ["O", 0.919, 0.1334, 0.7522], ["Ta", 0.8635, 0.5154, 0.9334], ["O", 0.6335, 0.0555, 0.7154], ["Ta", 0.6694, 0.6776, 0.9339], ["O", 0.3164, 0.1516, 0.9605], ["O", 0.4256, 0.8138, 0.7028], ["O", 0.6897, 0.0302, 0.914], ["O", 0.6831, 0.3467, 0.6544], ["O", 0.8062, 0.3164, 0.8132], ["O", 0.4061, 0.831, 0.9075], ["Ta", 0.4638, 0.2629, 0.7793], ["O", 0.676, 0.9483, 0.7917], ["O", 0.9976, 0.4385, 0.8597], ["O", 0.1503, 0.349, 0.6547], ["O", 0.0318, 0.6495, 0.9146], ["O", 0.3239, 0.6644, 0.9625], ["O", 0.3031, 0.155, 0.655], ["O", 0.9782, 0.0155, 0.962], ["Ta", 0.8923, 0.0454, 0.9255], ["O", 0.5012, 0.5206, 0.9629], ["O", 0.2212, 0.9136, 0.729], ["O", 0.315, 0.6527, 0.6552], ["Ta", 0.2344, 0.9566, 0.8334], ["O", 0.2636, 0.1143, 0.871], ["O", 0.0753, 0.3277, 0.7142], ["Ta", 0.4861, 0.6932, 0.6847], ["Ta", 0.0416, 0.8534, 0.7581], ["O", 0.6611, 0.7591, 0.7079], ["O", 0.8051, 0.8546, 0.9132], ["Ta", 0.477, 0.8114, 0.8026], ["O", 0.2336, 0.9257, 0.9166], ["O", 0.513, 0.0164, 0.6527], ["O", 0.1843, 0.1534, 0.7096], ["O", 0.5231, 0.0286, 0.9645], ["O", 0.1905, 0.3052, 0.8445], ["O", 0.0547, 0.9775, 0.8371], ["O", 0.4247, 0.0935, 0.6975], ["Ta", 0.1471, 0.4726, 0.686], ["Ta", 0.0899, 0.1283, 0.8634], ["O", 0.21, 0.5492, 0.9135], ["Ta", 0.1407, 0.2357, 0.744], ["Ta", 0.8289, 0.7955, 0.6853], ["O", 0.4377, 0.3827, 0.8121]]}, "structure_after_r2scan": {"lattice_angstrom": [[9.228, 5.328, 0.0], [-9.228, 5.328, 0.0], [0.0, 0.0, 44.342]], "sites_fractional": [["Si", 0.999, 0.4975, 0.6159], ["Si", 0.168, 0.8384, 0.6205], ["Si", 0.9901, 0.9912, 0.6196], ["Si", 0.1637, 0.3326, 0.6181], ["Si", 0.3298, 0.6638, 0.6184], ["Si", 0.33, 0.1646, 0.619], ["Si", 0.5002, 0.5056, 0.6202], ["Si", 0.6612, 0.833, 0.6168], ["Si", 0.5006, 0.0013, 0.6159], ["Si", 0.6681, 0.3345, 0.6175], ["Si", 0.8351, 0.6653, 0.6164], ["Si", 0.8295, 0.1664, 0.6179], ["C", 0.1658, 0.6693, 0.6051], ["C", 0.3323, 0.0007, 0.604], ["C", 0.1609, 0.1625, 0.6058], ["C", 0.3317, 0.4985, 0.6041], ["C", 0.4947, 0.8309, 0.6031], ["C", 0.4984, 0.335, 0.6062], ["C", 0.6679, 0.6677, 0.604], ["C", 0.8303, 0.9998, 0.6044], ["C", 0.6666, 0.1687, 0.6025], ["C", 0.8328, 0.4993, 0.6028], ["C", 0.0008, 0.8332, 0.6041], ["C", 0.9979, 0.3305, 0.6032], ["Si", 0.1671, 0.6681, 0.5618], ["Si", 0.3325, 0.9997, 0.5615], ["Si", 0.1651, 0.1654, 0.5621], ["Si", 0.3333, 0.4997, 0.5616], ["Si", 0.4985, 0.8324, 0.561], ["Si", 0.4994, 0.3337, 0.5622], ["Si", 0.6667, 0.6666, 0.5614], ["Si", 0.8331, 0.0002, 0.5615], ["Si", 0.667, 0.1673, 0.5607], ["Si", 0.833, 0.4997, 0.5607], ["Si", 0.0007, 0.8336, 0.5615], ["Si", 0.9994, 0.3322, 0.561], ["C", 0.1667, 0.5, 0.5472], ["C", 0.3333, 0.8333, 0.5472], ["C", 0.1667, 1.0, 0.5472], ["C", 0.3333, 0.3333, 0.5472], ["C", 0.5, 0.6667, 0.5472], ["C", 0.5, 0.1667, 0.5472], ["C", 0.6667, 0.5, 0.5472], ["C", 0.8333, 0.8333, 0.5472], ["C", 0.6667, 1.0, 0.5472], ["C", 0.8333, 0.3333, 0.5472], ["C", 0.0, 0.6667, 0.5472], ["C", 0.0, 0.1667, 0.5472], ["Si", 0.1667, 0.5, 0.5045], ["Si", 0.3333, 0.8333, 0.5045], ["Si", 0.1667, 1.0, 0.5045], ["Si", 0.3333, 0.3333, 0.5045], ["Si", 0.5, 0.6667, 0.5045], ["Si", 0.5, 0.1667, 0.5045], ["Si", 0.6667, 0.5, 0.5045], ["Si", 0.8333, 0.8333, 0.5045], ["Si", 0.6667, 1.0, 0.5045], ["Si", 0.8333, 0.3333, 0.5045], ["Si", 0.0, 0.6667, 0.5045], ["Si", 0.0, 0.1667, 0.5045], ["C", 0.1667, 0.6667, 0.4902], ["C", 0.3333, 0.0, 0.4902], ["C", 0.1667, 0.1667, 0.4902], ["C", 0.3333, 0.5, 0.4902], ["C", 0.5, 0.8333, 0.4902], ["C", 0.5, 0.3333, 0.4902], ["C", 0.6667, 0.6667, 0.4902], ["C", 0.8333, 0.0, 0.4902], ["C", 0.6667, 0.1667, 0.4902], ["C", 0.8333, 0.5, 0.4902], ["C", 0.0, 0.8333, 0.4902], ["C", 0.0, 0.3333, 0.4902], ["Si", 0.1667, 0.6667, 0.4477], ["Si", 0.3333, 0.0, 0.4477], ["Si", 0.1667, 0.1667, 0.4477], ["Si", 0.3333, 0.5, 0.4477], ["Si", 0.5, 0.8333, 0.4477], ["Si", 0.5, 0.3333, 0.4477], ["Si", 0.6667, 0.6667, 0.4477], ["Si", 0.8333, 0.0, 0.4477], ["Si", 0.6667, 0.1667, 0.4477], ["Si", 0.8333, 0.5, 0.4477], ["Si", 0.0, 0.8333, 0.4477], ["Si", 0.0, 0.3333, 0.4477], ["C", 1.0, 0.5, 0.4336], ["C", 0.1667, 0.8333, 0.4336], ["C", 0.0, 0.0, 0.4336], ["C", 0.1667, 0.3333, 0.4336], ["C", 0.3333, 0.6667, 0.4336], ["C", 0.3333, 0.1667, 0.4336], ["C", 0.5, 0.5, 0.4336], ["C", 0.6667, 0.8333, 0.4336], ["C", 0.5, 1.0, 0.4336], ["C", 0.6667, 0.3333, 0.4336], ["C", 0.8333, 0.6667, 0.4336], ["C", 0.8333, 0.1667, 0.4336], ["Si", 1.0, 0.5, 0.3909], ["Si", 0.1667, 0.8333, 0.3909], ["Si", 0.0, 0.0, 0.3909], ["Si", 0.1667, 0.3333, 0.3909], ["Si", 0.3333, 0.6667, 0.3909], ["Si", 0.3333, 0.1667, 0.3909], ["Si", 0.5, 0.5, 0.3909], ["Si", 0.6667, 0.8333, 0.3909], ["Si", 0.5, 1.0, 0.3909], ["Si", 0.6667, 0.3333, 0.3909], ["Si", 0.8333, 0.6667, 0.3909], ["Si", 0.8333, 0.1667, 0.3909], ["C", 0.1667, 0.6667, 0.3767], ["C", 0.3333, 0.0, 0.3767], ["C", 0.1667, 0.1667, 0.3767], ["C", 0.3333, 0.5, 0.3767], ["C", 0.5, 0.8333, 0.3767], ["C", 0.5, 0.3333, 0.3767], ["C", 0.6667, 0.6667, 0.3767], ["C", 0.8333, 0.0, 0.3767], ["C", 0.6667, 0.1667, 0.3767], ["C", 0.8333, 0.5, 0.3767], ["C", 0.0, 0.8333, 0.3767], ["C", 0.0, 0.3333, 0.3767], ["H", 0.1667, 0.6667, 0.3525], ["H", 0.3333, 0.0, 0.3525], ["H", 0.1667, 0.1667, 0.3525], ["H", 0.3333, 0.5, 0.3525], ["H", 0.5, 0.8333, 0.3525], ["H", 0.5, 0.3333, 0.3525], ["H", 0.6667, 0.6667, 0.3525], ["H", 0.8333, 0.0, 0.3525], ["H", 0.6667, 0.1667, 0.3525], ["H", 0.8333, 0.5, 0.3525], ["H", 0.0, 0.8333, 0.3525], ["H", 0.0, 0.3333, 0.3525], ["Si", 0.0003, 0.501, 0.0014], ["Si", 0.1707, 0.8292, 0.0008], ["Si", 0.9984, 0.0023, 0.999], ["Si", 0.1711, 0.3365, 0.9997], ["Si", 0.333, 0.6667, 1.0], ["Si", 0.3296, 0.1614, 0.9976], ["Si", 0.5013, 0.5023, 0.0], ["Si", 0.6689, 0.8318, 0.0004], ["Si", 0.504, 0.0036, 0.0008], ["Si", 0.6706, 0.3342, 0.001], ["Si", 0.8331, 0.6646, 0.0009], ["Si", 0.8359, 0.1651, 0.9991], ["C", 0.1676, 0.6639, 0.0156], ["C", 0.3347, 0.0002, 0.0139], ["C", 0.1673, 0.1667, 0.013], ["C", 0.3359, 0.5019, 0.0144], ["C", 0.5014, 0.8339, 0.0133], ["C", 0.499, 0.3314, 0.012], ["C", 0.6677, 0.6656, 0.0148], ["C", 0.8333, 0.9997, 0.0143], ["C", 0.6714, 0.1685, 0.0146], ["C", 0.8338, 0.5003, 0.0154], ["C", 0.0022, 0.8346, 0.0124], ["C", 0.0016, 0.3327, 0.0132], ["Si", 0.167, 0.6659, 0.0573], ["Si", 0.3335, 0.0003, 0.0565], ["Si", 0.1668, 0.1665, 0.0561], ["Si", 0.3337, 0.5005, 0.0568], ["Si", 0.5001, 0.8333, 0.0565], ["Si", 0.4992, 0.3326, 0.056], ["Si", 0.6666, 0.6662, 0.057], ["Si", 0.8332, 0.0002, 0.0567], ["Si", 0.6681, 0.167, 0.0569], ["Si", 0.8332, 0.5, 0.0573], ["Si", 0.0004, 0.8338, 0.0562], ["Si", 0.0001, 0.3328, 0.0564], ["C", 0.1667, 0.5, 0.0709], ["C", 0.3333, 0.8333, 0.0709], ["C", 0.1667, 1.0, 0.0709], ["C", 0.3333, 0.3333, 0.0709], ["C", 0.5, 0.6667, 0.0709], ["C", 0.5, 0.1667, 0.0709], ["C", 0.6667, 0.5, 0.0709], ["C", 0.8333, 0.8333, 0.0709], ["C", 0.6667, 1.0, 0.0709], ["C", 0.8333, 0.3333, 0.0709], ["C", 0.0, 0.6667, 0.0709], ["C", 0.0, 0.1667, 0.0709], ["Si", 0.1667, 0.5, 0.1136], ["Si", 0.3333, 0.8333, 0.1136], ["Si", 0.1667, 1.0, 0.1136], ["Si", 0.3333, 0.3333, 0.1136], ["Si", 0.5, 0.6667, 0.1136], ["Si", 0.5, 0.1667, 0.1136], ["Si", 0.6667, 0.5, 0.1136], ["Si", 0.8333, 0.8333, 0.1136], ["Si", 0.6667, 1.0, 0.1136], ["Si", 0.8333, 0.3333, 0.1136], ["Si", 0.0, 0.6667, 0.1136], ["Si", 0.0, 0.1667, 0.1136], ["C", 0.1667, 0.6667, 0.1278], ["C", 0.3333, 0.0, 0.1278], ["C", 0.1667, 0.1667, 0.1278], ["C", 0.3333, 0.5, 0.1278], ["C", 0.5, 0.8333, 0.1278], ["C", 0.5, 0.3333, 0.1278], ["C", 0.6667, 0.6667, 0.1278], ["C", 0.8333, 0.0, 0.1278], ["C", 0.6667, 0.1667, 0.1278], ["C", 0.8333, 0.5, 0.1278], ["C", 0.0, 0.8333, 0.1278], ["C", 0.0, 0.3333, 0.1278], ["Si", 0.1667, 0.6667, 0.1704], ["Si", 0.3333, 0.0, 0.1704], ["Si", 0.1667, 0.1667, 0.1704], ["Si", 0.3333, 0.5, 0.1704], ["Si", 0.5, 0.8333, 0.1704], ["Si", 0.5, 0.3333, 0.1704], ["Si", 0.6667, 0.6667, 0.1704], ["Si", 0.8333, 0.0, 0.1704], ["Si", 0.6667, 0.1667, 0.1704], ["Si", 0.8333, 0.5, 0.1704], ["Si", 0.0, 0.8333, 0.1704], ["Si", 0.0, 0.3333, 0.1704], ["C", 1.0, 0.5, 0.1844], ["C", 0.1667, 0.8333, 0.1844], ["C", 0.0, 0.0, 0.1844], ["C", 0.1667, 0.3333, 0.1844], ["C", 0.3333, 0.6667, 0.1844], ["C", 0.3333, 0.1667, 0.1844], ["C", 0.5, 0.5, 0.1844], ["C", 0.6667, 0.8333, 0.1844], ["C", 0.5, 1.0, 0.1844], ["C", 0.6667, 0.3333, 0.1844], ["C", 0.8333, 0.6667, 0.1844], ["C", 0.8333, 0.1667, 0.1844], ["Si", 1.0, 0.5, 0.2271], ["Si", 0.1667, 0.8333, 0.2271], ["Si", 0.0, 0.0, 0.2271], ["Si", 0.1667, 0.3333, 0.2271], ["Si", 0.3333, 0.6667, 0.2271], ["Si", 0.3333, 0.1667, 0.2271], ["Si", 0.5, 0.5, 0.2271], ["Si", 0.6667, 0.8333, 0.2271], ["Si", 0.5, 1.0, 0.2271], ["Si", 0.6667, 0.3333, 0.2271], ["Si", 0.8333, 0.6667, 0.2271], ["Si", 0.8333, 0.1667, 0.2271], ["C", 0.1667, 0.6667, 0.2414], ["C", 0.3333, 0.0, 0.2414], ["C", 0.1667, 0.1667, 0.2414], ["C", 0.3333, 0.5, 0.2414], ["C", 0.5, 0.8333, 0.2414], ["C", 0.5, 0.3333, 0.2414], ["C", 0.6667, 0.6667, 0.2414], ["C", 0.8333, 0.0, 0.2414], ["C", 0.6667, 0.1667, 0.2414], ["C", 0.8333, 0.5, 0.2414], ["C", 0.0, 0.8333, 0.2414], ["C", 0.0, 0.3333, 0.2414], ["H", 0.1667, 0.6667, 0.2655], ["H", 0.3333, 0.0, 0.2655], ["H", 0.1667, 0.1667, 0.2655], ["H", 0.3333, 0.5, 0.2655], ["H", 0.5, 0.8333, 0.2655], ["H", 0.5, 0.3333, 0.2655], ["H", 0.6667, 0.6667, 0.2655], ["H", 0.8333, 0.0, 0.2655], ["H", 0.6667, 0.1667, 0.2655], ["H", 0.8333, 0.5, 0.2655], ["H", 0.0, 0.8333, 0.2655], ["H", 0.0, 0.3333, 0.2655], ["O", 0.6948, 0.4077, 0.7788], ["O", 0.4936, 0.8711, 0.7677], ["Ta", 0.1652, 0.6196, 0.84], ["O", 0.3248, 0.3232, 0.9123], ["O", 0.085, 0.071, 0.9094], ["O", 0.4781, 0.6293, 0.7978], ["Ta", 0.3399, 0.4421, 0.817], ["O", 0.1863, 0.8094, 0.9652], ["O", 0.1651, 0.8565, 0.7947], ["O", 0.9485, 0.1645, 0.8885], ["Ta", 0.8745, 0.4968, 0.6851], ["O", 0.8131, 0.1653, 0.6552], ["O", 0.413, 0.9864, 0.8606], ["O", 0.8324, 0.1566, 0.9611], ["Ta", 0.2936, 0.109, 0.9169], ["Ta", 0.4697, 0.9593, 0.7329], ["O", 0.8474, 0.6554, 0.654], ["O", 0.7288, 0.5569, 0.9132], ["O", 0.2144, 0.3591, 0.7852], ["O", 0.7622, 0.3278, 0.7055], ["O", 0.1361, 0.7693, 0.8548], ["Ta", 0.8959, 0.4513, 0.7793], ["O", 0.6896, 0.336, 0.9637], ["Ta", 0.2518, 0.0212, 0.6897], ["O", 0.0307, 0.8904, 0.7114], ["O", 0.9159, 0.3448, 0.7534], ["Ta", 0.6553, 0.1703, 0.9359], ["O", 0.6944, 0.1538, 0.8655], ["O", 0.3454, 0.808, 0.8196], ["O", 0.9841, 0.6393, 0.7579], ["Ta", 0.3253, 0.4752, 0.932], ["O", 0.1897, 0.3528, 0.9631], ["O", 0.1738, 0.8613, 0.6579], ["O", 0.6802, 0.8213, 0.9638], ["O", 0.5126, 0.1277, 0.7577], ["O", 0.837, 0.6219, 0.7074], ["O", 0.9485, 0.1336, 0.8328], ["O", 0.3928, 0.3174, 0.7551], ["O", 0.6411, 0.8277, 0.6531], ["O", 0.5081, 0.537, 0.6564], ["Ta", 0.6595, 0.1535, 0.6801], ["O", 0.9912, 0.5105, 0.9649], ["O", 0.0798, 0.5512, 0.8038], ["O", 0.8137, 0.3392, 0.9152], ["O", 0.3496, 0.5292, 0.7049], ["O", 0.5029, 0.1592, 0.913], ["Ta", 0.2337, 0.7322, 0.9303], ["O", 0.5809, 0.8527, 0.8507], ["O", 0.0541, 0.5396, 0.7041], ["O", 0.9049, 0.8348, 0.7734], ["O", 0.9553, 0.9506, 0.6562], ["O", 0.1507, 0.0593, 0.7675], ["O", 0.3941, 0.1149, 0.8108], ["Ta", 0.9328, 0.0002, 0.7943], ["Ta", 0.8801, 0.2566, 0.8502], ["O", 0.5062, 0.6287, 0.9127], ["O", 0.9966, 0.4851, 0.6524], ["O", 0.8181, 0.6475, 0.9636], ["Ta", 0.548, 0.9584, 0.8788], ["O", 0.3127, 0.5718, 0.8448], ["O", 0.973, 0.1365, 0.7652], ["Ta", 0.8678, 0.5183, 0.9331], ["O", 0.6621, 0.0528, 0.7141], ["Ta", 0.6734, 0.6791, 0.9336], ["O", 0.315, 0.1455, 0.9603], ["O", 0.4452, 0.8052, 0.7057], ["O", 0.6952, 0.0314, 0.9154], ["O", 0.69, 0.34, 0.6547], ["O", 0.8352, 0.3089, 0.8146], ["O", 0.4096, 0.8272, 0.9084], ["Ta", 0.4988, 0.2679, 0.7809], ["O", 0.7325, 0.9239, 0.8005], ["O", 0.0171, 0.4492, 0.8612], ["O", 0.1571, 0.3398, 0.655], ["O", 0.0359, 0.6477, 0.9136], ["O", 0.3268, 0.6617, 0.9626], ["O", 0.3159, 0.1491, 0.6558], ["O", 0.9839, 0.0153, 0.9624], ["Ta", 0.8963, 0.0464, 0.9271], ["O", 0.5033, 0.5203, 0.9626], ["O", 0.257, 0.901, 0.7298], ["O", 0.3282, 0.6521, 0.6557], ["Ta", 0.2554, 0.9564, 0.8331], ["O", 0.2526, 0.0863, 0.8699], ["O", 0.1006, 0.308, 0.7173], ["Ta", 0.5048, 0.6922, 0.6829], ["Ta", 0.0804, 0.8397, 0.7578], ["O", 0.6913, 0.7612, 0.7043], ["O", 0.8066, 0.8568, 0.9125], ["Ta", 0.5216, 0.8137, 0.8063], ["O", 0.2382, 0.9196, 0.9167], ["O", 0.519, 0.0156, 0.6521], ["O", 0.2249, 0.1541, 0.7117], ["O", 0.5236, 0.0292, 0.9644], ["O", 0.2199, 0.305, 0.85], ["O", 0.0689, 0.9921, 0.8296], ["O", 0.4533, 0.0914, 0.6987], ["Ta", 0.1641, 0.4533, 0.6889], ["Ta", 0.0928, 0.1261, 0.8637], ["O", 0.2141, 0.5451, 0.9137], ["Ta", 0.1794, 0.2303, 0.7481], ["Ta", 0.8652, 0.7958, 0.6869], ["O", 0.4719, 0.3818, 0.8159]]}, "definitions": "The barrier for holes is the channel's valence edge less the insulator's, and that for electrons is the insulator's conduction edge less the channel's. By our own rule, the glass's valence edge passes over one filled level for every 20 anions, which in oxides usually puts it 0.2 to 0.7 eV under the highest, and with nitrogen can put it further. Its conduction edge passes over up to as many empty levels that are spread over fewer than ten atoms.", "notes_on_the_results": {"known_limit": "Against 12 measured cases on GaN and SiC, ten of this method's conduction edges were within about 0.8 eV, as often high as low. MgO's was about 3 eV too low, and that of an oxide of Al and Ti 1.5 eV too high. So a change in the barrier for electrons between insulators was no better than predicting none. "}, "run_times": ["r²SCAN and HSE06 on the channel's crystal (8 atoms): 8 s on 16 vCPUs (Intel Xeon).", "melt, quench and vibrations of the glass with PET-MAD, 6 runs (98 atoms): 900 to 1,981 s each on 4 vCPUs (AMD EPYC, Intel Xeon).", "r²SCAN relaxation of the glass in the DFT code, 6 runs (98 atoms): 135 to 507 s each on 16 vCPUs (AMD EPYC, Intel Xeon).", "levels of the glass in the DFT code, once with HSE06 and twice with dielectric-dependent PBE0, 6 runs (98 atoms): 205 to 414 s each on 16 vCPUs (AMD EPYC).", "melt and quench of the insulator on the channel with PET-MAD, 10 runs (271 atoms): 639 to 1,954 s each on 16 vCPUs (AMD EPYC, Intel Xeon).", "r²SCAN relaxation of the stack in the DFT code, 10 runs (367 atoms): 179 to 504 s each on 16 vCPUs (AMD EPYC, Intel Xeon)."]}